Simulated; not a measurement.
{"material": "MoSeTe on HfSe₂", "family": "stacked monolayers of transition-metal dichalcogenides", "design": {"first": "HfSe2", "second": "MoSeTe"}, "method": "VASP, version 6.6.1. Each free sheet is relaxed in r²SCAN+rVV10 within its structure type, after a rough relaxation in PBEsol. Its band edges against the vacuum are HSE06's, plus the shift that spin–orbit coupling gives them in r²SCAN. A common cell of the two, strained by up to about 3% and relaxed in r²SCAN+rVV10, gives the binding energy, the spacing, and the dipole that joining makes, which is added to the free sheets' offsets.", "check_against_measurements": {"summary": "Five measured barriers for electrons, all between dichalcogenides of Mo, W or Pt, were missed by 0.07 eV on average, and the difference between two that share a sheet by 0.13 eV, against 0.29 for predicting no change. Three are differences of excitons' energies that neglect their binding, so are probably too small (Baranowski 2017, Catanzaro 2023, Zhao 2024), one is converted from a valence offset (Li 2021, with Goryca 2019's gaps), and the only one from tunnelling spectra was missed by 0.26 eV (Zhang 2025). No polar sheet, no sheet of Zr, Hf or Pd, and no gap or binding energy was checked.", "properties": {"barrier for electrons": {"bar": "missed, with only five measured junctions and four independent changes, where it asks for six of each (their error in a change was 0.13 eV, against 0.29 for predicting none)", "least_change_taken_as_resolved": "0.3 eV"}}, "failed": {"barrier for holes": "an error in a change of 1.12 eV, against a bar of 0.35 and 1.07 for predicting no change, mostly through three doubtful measurements among nine"}}, "no_result": "The electrons did not reach self-consistency.", "run_times": ["r²SCAN+rVV10 relaxation of a free sheet in VASP, on 9×9 k-points, 2 runs (3 atoms): 276 to 416 s each on 16 vCPUs (AMD EPYC, Intel Xeon).", "r²SCAN and HSE06 bands of a free sheet in VASP, on 12×12 k-points (3 atoms): 106 s on 16 vCPUs (Intel Xeon).", "r²SCAN bands of a free sheet with spin–orbit coupling in VASP, on 24×24 k-points (3 atoms): 241 s on 16 vCPUs (AMD EPYC).", "r²SCAN and HSE06 bands of a free sheet in VASP, on 18×18 k-points (3 atoms): 312 s on 16 vCPUs (Intel Xeon).", "r²SCAN bands of a free sheet with spin–orbit coupling in VASP, on 36×36 k-points (3 atoms): 416 s on 16 vCPUs (Intel Xeon).", "a step, with no result: 3,001 s on 16 vCPUs (Intel Xeon)."]}